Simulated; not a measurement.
{"series": "on α-cristobalite SiO₂(101) with 4.9 single silanols per nm²: first AlMe₂(OiPr) monomer binds at O–H and loses Me as CH₄; and in this step HY replaces the grafted group's Me with Y, releasing CH₄", "what_changes": "the molecule HY", "about": "These values are gathered from the members' own records, and the series may have further members that aren't given here. A pair of members is compared in the methods that have both. The methods disagree on it if two put it in opposite orders, each by more than any stated margin, and it's otherwise too close to tell if one is within that margin. Signs are counted likewise. A percentage is null where the mean size is within the margin. Agreement between methods doesn't show that they're right.", "quantities": [{"quantity": "the barrier from the lowest earlier minimum on the surface to the saddle, in eV", "methods_and_checks": [{"for": ["H₂", "H₂O₂"], "about": "Plane-wave PAW DFT on slabs in VASP 6.6.1, with no zero-point terms. A learned potential proposed the structures, r²SCAN+rVV10 converged them, and any other method is a single point on those. This sort of step missed our check against measurements. Against 4 measured apparent activation energies, of silanes with silica's OH and of water with Al–CH₃, with zero-point terms added, r²SCAN+rVV10 was off by 0.27 eV on average (31% of their mean size), and too low in 2. On the same structures the error was 0.26 eV (30%) in HSE06-D3(BJ), 0.28 eV (33%) in rev-vdW-DF2, 0.48 eV (56%) in RPBE. Of 5 differences over 0.3 eV between those cases, r²SCAN+rVV10 had the right sign in 3, and was off by 0.45 eV (55%) on average. One reference was measured in supercritical CO₂, and one is our slope through two measured rates. No barrier of a metal precursor, or on a nitride, was checked. As a rough test of energies, one molecule's ligand exchanges in r²SCAN+rVV10 released this share of a whole cycle's measured heat, which includes the film's condensation: 72% for Al₂O₃. These checks, and any counts of repeated searches, are from calculations in our DFT code, another code. On our DFT code's structures for 81 cases, VASP's barriers and energies differed from that code's by a mean 0.016 eV in r²SCAN+rVV10 (1.4% of their mean size), by 0.009 eV or less in HSE06-D3(BJ) and RPBE (under 1%), and by 0.031 eV in rev-vdW-DF2 (3%). In the 38 quickest of 64 cases that were repeated whole, r²SCAN+rVV10's values differed by a median 0.013 eV (1%). But three of those searches ended with another path or site, and had values up to fourfold, or 1.5 eV, apart. RPBE has no dispersion term, so can put a state that dispersion binds, as it does a large adsorbed molecule, far too high. The methods' agreement is therefore also counted without it."}, {"for": ["N₂H₄"], "about": "Plane-wave PAW DFT on slabs in VASP 6.6.1, with no zero-point terms. A learned potential proposed the structures, r²SCAN+rVV10 converged them, and any other method is a single point on those. This sort of step missed our check against measurements. Against 4 measured apparent activation energies, of silanes with silica's OH and of water with Al–CH₃, with zero-point terms added, r²SCAN+rVV10 was off by 0.27 eV on average (31% of their mean size), and too low in 2. On the same structures the error was 0.26 eV (30%) in HSE06-D3(BJ), 0.28 eV (33%) in rev-vdW-DF2, 0.48 eV (56%) in RPBE. Of 5 differences over 0.3 eV between those cases, r²SCAN+rVV10 had the right sign in 3, and was off by 0.45 eV (55%) on average. One reference was measured in supercritical CO₂, and one is our slope through two measured rates. No barrier of a metal precursor, or on a nitride, was checked. As a rough test of energies, one molecule's ligand exchanges in r²SCAN+rVV10 released this share of a whole cycle's measured heat, which includes the film's condensation: 72% for Al₂O₃. These checks, and any counts of repeated searches, are from calculations in our DFT code, another code. On our DFT code's structures for 81 cases, VASP's barriers and energies differed from that code's by a mean 0.016 eV in r²SCAN+rVV10 (1.4% of their mean size), by 0.009 eV or less in HSE06-D3(BJ) and RPBE (under 1%), and by 0.031 eV in rev-vdW-DF2 (3%). In the 38 quickest of 64 cases that were repeated whole, r²SCAN+rVV10's values differed by a median 0.013 eV (1%). But three of those searches ended with another path or site, and had values up to fourfold, or 1.5 eV, apart. RPBE has no dispersion term, so can put a state that dispersion binds, as it does a large adsorbed molecule, far too high. The methods' agreement is therefore also counted without it. A value “on a cluster” is a hybrid's on the slab, corrected to the named method on a cluster that is cut from it, and so isn't independent of that hybrid's."}], "members": [{"member": "H₂", "r²SCAN+rVV10": 1.86, "HSE06-D3(BJ)": 1.94, "rev-vdW-DF2": 1.92, "RPBE": 2.01}, {"member": "H₂O₂", "note": "Its own record lists a doubt.", "r²SCAN+rVV10": 0.94, "HSE06-D3(BJ)": 1.14, "rev-vdW-DF2": 0.98, "RPBE": 1.27}, {"member": "N₂H₄", "r²SCAN+rVV10": 1.48, "CCSD(T) on a cluster": 1.71, "HSE06-D3(BJ)": 1.53, "rev-vdW-DF2": 1.44, "RPBE": 1.4, "ωB97M-V on a cluster": 1.66}], "agreement": {"margin": 0.03, "all methods but RPBE and CCSD(T) on a cluster and ωB97M-V on a cluster": {"on_each_member's_sign": {"agree": 3, "disagree": 0}, "on_each_pair's_order": {"agree": 3, "disagree": 0}}, "all methods": {"on_each_member's_sign": {"agree": 3, "disagree": 0}, "on_each_pair's_order": {"agree": 3, "disagree": 0}}, "HSE06-D3(BJ) against r²SCAN+rVV10": {"on_each_member's_sign": {"agree": 3, "disagree": 0}, "on_each_pair's_order": {"agree": 3, "disagree": 0}, "mean_difference": 0.11, "mean_absolute_difference_as_percent_of_the_mean_size": 7.7, "mean_absolute_difference_in_changes_between_members_as_percent_of_their_mean_size": 16.3}, "rev-vdW-DF2 against r²SCAN+rVV10": {"on_each_member's_sign": {"agree": 3, "disagree": 0}, "on_each_pair's_order": {"agree": 3, "disagree": 0}, "mean_difference": 0.02, "mean_absolute_difference_as_percent_of_the_mean_size": 3.3, "mean_absolute_difference_in_changes_between_members_as_percent_of_their_mean_size": 10.9}, "RPBE against r²SCAN+rVV10": {"on_each_member's_sign": {"agree": 3, "disagree": 0}, "on_each_pair's_order": {"agree": 3, "disagree": 0}, "mean_difference": 0.133, "mean_absolute_difference_as_percent_of_the_mean_size": 13.1, "mean_absolute_difference_in_changes_between_members_as_percent_of_their_mean_size": 44.6}}}, {"quantity": "the largest rise on the whole way from the reactants to the products, any desorption included, in eV", "methods_and_checks": [{"for": ["H₂", "H₂O₂"], "about": "Plane-wave PAW DFT on slabs in VASP 6.6.1, with no zero-point terms. A learned potential proposed the structures, r²SCAN+rVV10 converged them, and any other method is a single point on those. This sort of step missed our check against measurements. Against 4 measured apparent activation energies, of silanes with silica's OH and of water with Al–CH₃, with zero-point terms added, r²SCAN+rVV10 was off by 0.27 eV on average (31% of their mean size), and too low in 2. On the same structures the error was 0.26 eV (30%) in HSE06-D3(BJ), 0.28 eV (33%) in rev-vdW-DF2, 0.48 eV (56%) in RPBE. Of 5 differences over 0.3 eV between those cases, r²SCAN+rVV10 had the right sign in 3, and was off by 0.45 eV (55%) on average. One reference was measured in supercritical CO₂, and one is our slope through two measured rates. No barrier of a metal precursor, or on a nitride, was checked. As a rough test of energies, one molecule's ligand exchanges in r²SCAN+rVV10 released this share of a whole cycle's measured heat, which includes the film's condensation: 72% for Al₂O₃. These checks, and any counts of repeated searches, are from calculations in our DFT code, another code. On our DFT code's structures for 81 cases, VASP's barriers and energies differed from that code's by a mean 0.016 eV in r²SCAN+rVV10 (1.4% of their mean size), by 0.009 eV or less in HSE06-D3(BJ) and RPBE (under 1%), and by 0.031 eV in rev-vdW-DF2 (3%). In the 38 quickest of 64 cases that were repeated whole, r²SCAN+rVV10's values differed by a median 0.013 eV (1%). But three of those searches ended with another path or site, and had values up to fourfold, or 1.5 eV, apart. RPBE has no dispersion term, so can put a state that dispersion binds, as it does a large adsorbed molecule, far too high. The methods' agreement is therefore also counted without it."}, {"for": ["N₂H₄"], "about": "Plane-wave PAW DFT on slabs in VASP 6.6.1, with no zero-point terms. A learned potential proposed the structures, r²SCAN+rVV10 converged them, and any other method is a single point on those. This sort of step missed our check against measurements. Against 4 measured apparent activation energies, of silanes with silica's OH and of water with Al–CH₃, with zero-point terms added, r²SCAN+rVV10 was off by 0.27 eV on average (31% of their mean size), and too low in 2. On the same structures the error was 0.26 eV (30%) in HSE06-D3(BJ), 0.28 eV (33%) in rev-vdW-DF2, 0.48 eV (56%) in RPBE. Of 5 differences over 0.3 eV between those cases, r²SCAN+rVV10 had the right sign in 3, and was off by 0.45 eV (55%) on average. One reference was measured in supercritical CO₂, and one is our slope through two measured rates. No barrier of a metal precursor, or on a nitride, was checked. As a rough test of energies, one molecule's ligand exchanges in r²SCAN+rVV10 released this share of a whole cycle's measured heat, which includes the film's condensation: 72% for Al₂O₃. These checks, and any counts of repeated searches, are from calculations in our DFT code, another code. On our DFT code's structures for 81 cases, VASP's barriers and energies differed from that code's by a mean 0.016 eV in r²SCAN+rVV10 (1.4% of their mean size), by 0.009 eV or less in HSE06-D3(BJ) and RPBE (under 1%), and by 0.031 eV in rev-vdW-DF2 (3%). In the 38 quickest of 64 cases that were repeated whole, r²SCAN+rVV10's values differed by a median 0.013 eV (1%). But three of those searches ended with another path or site, and had values up to fourfold, or 1.5 eV, apart. RPBE has no dispersion term, so can put a state that dispersion binds, as it does a large adsorbed molecule, far too high. The methods' agreement is therefore also counted without it. A value “on a cluster” is a hybrid's on the slab, corrected to the named method on a cluster that is cut from it, and so isn't independent of that hybrid's."}], "members": [{"member": "H₂", "r²SCAN+rVV10": 1.86, "HSE06-D3(BJ)": 1.94, "rev-vdW-DF2": 1.92, "RPBE": 2.06}, {"member": "H₂O₂", "note": "Its own record lists a doubt.", "r²SCAN+rVV10": 0.94, "HSE06-D3(BJ)": 1.14, "rev-vdW-DF2": 0.98, "RPBE": 1.27}, {"member": "N₂H₄", "r²SCAN+rVV10": 1.48, "CCSD(T) on a cluster": 1.71, "HSE06-D3(BJ)": 1.53, "rev-vdW-DF2": 1.44, "RPBE": 1.4, "ωB97M-V on a cluster": 1.66}], "agreement": {"margin": 0.03, "all methods but RPBE and CCSD(T) on a cluster and ωB97M-V on a cluster": {"on_each_member's_sign": {"agree": 3, "disagree": 0}, "on_each_pair's_order": {"agree": 3, "disagree": 0}}, "all methods": {"on_each_member's_sign": {"agree": 3, "disagree": 0}, "on_each_pair's_order": {"agree": 3, "disagree": 0}}, "HSE06-D3(BJ) against r²SCAN+rVV10": {"on_each_member's_sign": {"agree": 3, "disagree": 0}, "on_each_pair's_order": {"agree": 3, "disagree": 0}, "mean_difference": 0.11, "mean_absolute_difference_as_percent_of_the_mean_size": 7.7, "mean_absolute_difference_in_changes_between_members_as_percent_of_their_mean_size": 16.3}, "rev-vdW-DF2 against r²SCAN+rVV10": {"on_each_member's_sign": {"agree": 3, "disagree": 0}, "on_each_pair's_order": {"agree": 3, "disagree": 0}, "mean_difference": 0.02, "mean_absolute_difference_as_percent_of_the_mean_size": 3.3, "mean_absolute_difference_in_changes_between_members_as_percent_of_their_mean_size": 10.9}, "RPBE against r²SCAN+rVV10": {"on_each_member's_sign": {"agree": 3, "disagree": 0}, "on_each_pair's_order": {"agree": 3, "disagree": 0}, "mean_difference": 0.15, "mean_absolute_difference_as_percent_of_the_mean_size": 14.3, "mean_absolute_difference_in_changes_between_members_as_percent_of_their_mean_size": 44.6}}}, {"quantity": "the saddle's energy from the gas, in eV", "methods_and_checks": [{"for": ["H₂", "H₂O₂"], "about": "Plane-wave PAW DFT on slabs in VASP 6.6.1, with no zero-point terms. A learned potential proposed the structures, r²SCAN+rVV10 converged them, and any other method is a single point on those. This sort of step missed our check against measurements. Against 4 measured apparent activation energies, of silanes with silica's OH and of water with Al–CH₃, with zero-point terms added, r²SCAN+rVV10 was off by 0.27 eV on average (31% of their mean size), and too low in 2. On the same structures the error was 0.26 eV (30%) in HSE06-D3(BJ), 0.28 eV (33%) in rev-vdW-DF2, 0.48 eV (56%) in RPBE. Of 5 differences over 0.3 eV between those cases, r²SCAN+rVV10 had the right sign in 3, and was off by 0.45 eV (55%) on average. One reference was measured in supercritical CO₂, and one is our slope through two measured rates. No barrier of a metal precursor, or on a nitride, was checked. As a rough test of energies, one molecule's ligand exchanges in r²SCAN+rVV10 released this share of a whole cycle's measured heat, which includes the film's condensation: 72% for Al₂O₃. These checks, and any counts of repeated searches, are from calculations in our DFT code, another code. On our DFT code's structures for 81 cases, VASP's barriers and energies differed from that code's by a mean 0.016 eV in r²SCAN+rVV10 (1.4% of their mean size), by 0.009 eV or less in HSE06-D3(BJ) and RPBE (under 1%), and by 0.031 eV in rev-vdW-DF2 (3%). In the 38 quickest of 64 cases that were repeated whole, r²SCAN+rVV10's values differed by a median 0.013 eV (1%). But three of those searches ended with another path or site, and had values up to fourfold, or 1.5 eV, apart. RPBE has no dispersion term, so can put a state that dispersion binds, as it does a large adsorbed molecule, far too high. The methods' agreement is therefore also counted without it."}, {"for": ["N₂H₄"], "about": "Plane-wave PAW DFT on slabs in VASP 6.6.1, with no zero-point terms. A learned potential proposed the structures, r²SCAN+rVV10 converged them, and any other method is a single point on those. This sort of step missed our check against measurements. Against 4 measured apparent activation energies, of silanes with silica's OH and of water with Al–CH₃, with zero-point terms added, r²SCAN+rVV10 was off by 0.27 eV on average (31% of their mean size), and too low in 2. On the same structures the error was 0.26 eV (30%) in HSE06-D3(BJ), 0.28 eV (33%) in rev-vdW-DF2, 0.48 eV (56%) in RPBE. Of 5 differences over 0.3 eV between those cases, r²SCAN+rVV10 had the right sign in 3, and was off by 0.45 eV (55%) on average. One reference was measured in supercritical CO₂, and one is our slope through two measured rates. No barrier of a metal precursor, or on a nitride, was checked. As a rough test of energies, one molecule's ligand exchanges in r²SCAN+rVV10 released this share of a whole cycle's measured heat, which includes the film's condensation: 72% for Al₂O₃. These checks, and any counts of repeated searches, are from calculations in our DFT code, another code. On our DFT code's structures for 81 cases, VASP's barriers and energies differed from that code's by a mean 0.016 eV in r²SCAN+rVV10 (1.4% of their mean size), by 0.009 eV or less in HSE06-D3(BJ) and RPBE (under 1%), and by 0.031 eV in rev-vdW-DF2 (3%). In the 38 quickest of 64 cases that were repeated whole, r²SCAN+rVV10's values differed by a median 0.013 eV (1%). But three of those searches ended with another path or site, and had values up to fourfold, or 1.5 eV, apart. RPBE has no dispersion term, so can put a state that dispersion binds, as it does a large adsorbed molecule, far too high. The methods' agreement is therefore also counted without it. A value “on a cluster” is a hybrid's on the slab, corrected to the named method on a cluster that is cut from it, and so isn't independent of that hybrid's."}], "members": [{"member": "H₂", "r²SCAN+rVV10": 1.79, "HSE06-D3(BJ)": 1.85, "rev-vdW-DF2": 1.86, "RPBE": 2.06}, {"member": "H₂O₂", "note": "Its own record lists a doubt.", "r²SCAN+rVV10": 0.03, "HSE06-D3(BJ)": 0.3, "rev-vdW-DF2": 0.14, "RPBE": 0.9}, {"member": "N₂H₄", "r²SCAN+rVV10": 0.47, "CCSD(T) on a cluster": 0.77, "HSE06-D3(BJ)": 0.57, "rev-vdW-DF2": 0.52, "RPBE": 0.94, "ωB97M-V on a cluster": 0.73}], "agreement": {"margin": 0.03, "all methods but RPBE and CCSD(T) on a cluster and ωB97M-V on a cluster": {"on_each_member's_sign": {"agree": 2, "disagree": 0, "too_close_to_tell": 1}, "on_each_pair's_order": {"agree": 3, "disagree": 0}}, "all methods": {"on_each_member's_sign": {"agree": 2, "disagree": 0, "too_close_to_tell": 1}, "on_each_pair's_order": {"agree": 3, "disagree": 0}}, "HSE06-D3(BJ) against r²SCAN+rVV10": {"on_each_member's_sign": {"agree": 2, "disagree": 0, "too_close_to_tell": 1}, "on_each_pair's_order": {"agree": 3, "disagree": 0}, "mean_difference": 0.143, "mean_absolute_difference_as_percent_of_the_mean_size": 18.8, "mean_absolute_difference_in_changes_between_members_as_percent_of_their_mean_size": 11.9}, "rev-vdW-DF2 against r²SCAN+rVV10": {"on_each_member's_sign": {"agree": 2, "disagree": 0, "too_close_to_tell": 1}, "on_each_pair's_order": {"agree": 3, "disagree": 0}, "mean_difference": 0.0767, "mean_absolute_difference_as_percent_of_the_mean_size": 10.0, "mean_absolute_difference_in_changes_between_members_as_percent_of_their_mean_size": 3.4}, "RPBE against r²SCAN+rVV10": {"on_each_member's_sign": {"agree": 2, "disagree": 0, "too_close_to_tell": 1}, "on_each_pair's_order": {"agree": 3, "disagree": 0}, "mean_difference": 0.537, "mean_absolute_difference_as_percent_of_the_mean_size": 70.3, "mean_absolute_difference_in_changes_between_members_as_percent_of_their_mean_size": 34.1}}}, {"quantity": "the adsorption energy, in eV", "methods_and_checks": [{"for": ["H₂", "H₂O₂"], "about": "Plane-wave PAW DFT on slabs in VASP 6.6.1, with no zero-point terms. A learned potential proposed the structures, r²SCAN+rVV10 converged them, and any other method is a single point on those. This sort of step missed our check against measurements. Against 4 measured apparent activation energies, of silanes with silica's OH and of water with Al–CH₃, with zero-point terms added, r²SCAN+rVV10 was off by 0.27 eV on average (31% of their mean size), and too low in 2. On the same structures the error was 0.26 eV (30%) in HSE06-D3(BJ), 0.28 eV (33%) in rev-vdW-DF2, 0.48 eV (56%) in RPBE. Of 5 differences over 0.3 eV between those cases, r²SCAN+rVV10 had the right sign in 3, and was off by 0.45 eV (55%) on average. One reference was measured in supercritical CO₂, and one is our slope through two measured rates. No barrier of a metal precursor, or on a nitride, was checked. As a rough test of energies, one molecule's ligand exchanges in r²SCAN+rVV10 released this share of a whole cycle's measured heat, which includes the film's condensation: 72% for Al₂O₃. These checks, and any counts of repeated searches, are from calculations in our DFT code, another code. On our DFT code's structures for 81 cases, VASP's barriers and energies differed from that code's by a mean 0.016 eV in r²SCAN+rVV10 (1.4% of their mean size), by 0.009 eV or less in HSE06-D3(BJ) and RPBE (under 1%), and by 0.031 eV in rev-vdW-DF2 (3%). In the 38 quickest of 64 cases that were repeated whole, r²SCAN+rVV10's values differed by a median 0.013 eV (1%). But three of those searches ended with another path or site, and had values up to fourfold, or 1.5 eV, apart. RPBE has no dispersion term, so can put a state that dispersion binds, as it does a large adsorbed molecule, far too high. The methods' agreement is therefore also counted without it."}, {"for": ["N₂H₄"], "about": "Plane-wave PAW DFT on slabs in VASP 6.6.1, with no zero-point terms. A learned potential proposed the structures, r²SCAN+rVV10 converged them, and any other method is a single point on those. This sort of step missed our check against measurements. Against 4 measured apparent activation energies, of silanes with silica's OH and of water with Al–CH₃, with zero-point terms added, r²SCAN+rVV10 was off by 0.27 eV on average (31% of their mean size), and too low in 2. On the same structures the error was 0.26 eV (30%) in HSE06-D3(BJ), 0.28 eV (33%) in rev-vdW-DF2, 0.48 eV (56%) in RPBE. Of 5 differences over 0.3 eV between those cases, r²SCAN+rVV10 had the right sign in 3, and was off by 0.45 eV (55%) on average. One reference was measured in supercritical CO₂, and one is our slope through two measured rates. No barrier of a metal precursor, or on a nitride, was checked. As a rough test of energies, one molecule's ligand exchanges in r²SCAN+rVV10 released this share of a whole cycle's measured heat, which includes the film's condensation: 72% for Al₂O₃. These checks, and any counts of repeated searches, are from calculations in our DFT code, another code. On our DFT code's structures for 81 cases, VASP's barriers and energies differed from that code's by a mean 0.016 eV in r²SCAN+rVV10 (1.4% of their mean size), by 0.009 eV or less in HSE06-D3(BJ) and RPBE (under 1%), and by 0.031 eV in rev-vdW-DF2 (3%). In the 38 quickest of 64 cases that were repeated whole, r²SCAN+rVV10's values differed by a median 0.013 eV (1%). But three of those searches ended with another path or site, and had values up to fourfold, or 1.5 eV, apart. RPBE has no dispersion term, so can put a state that dispersion binds, as it does a large adsorbed molecule, far too high. The methods' agreement is therefore also counted without it. A value “on a cluster” is a hybrid's on the slab, corrected to the named method on a cluster that is cut from it, and so isn't independent of that hybrid's."}], "members": [{"member": "H₂", "r²SCAN+rVV10": -0.07, "HSE06-D3(BJ)": -0.08, "rev-vdW-DF2": -0.07, "RPBE": 0.05}, {"member": "H₂O₂", "note": "Its own record lists a doubt.", "r²SCAN+rVV10": -0.91, "HSE06-D3(BJ)": -0.84, "rev-vdW-DF2": -0.84, "RPBE": -0.37}, {"member": "N₂H₄", "note": "In its adsorbed state a bond of the surface's own has already changed.", "r²SCAN+rVV10": -1.01, "CCSD(T) on a cluster": -0.94, "HSE06-D3(BJ)": -0.97, "rev-vdW-DF2": -0.93, "RPBE": -0.46, "ωB97M-V on a cluster": -0.93}], "agreement": {"margin": 0.03, "all methods but RPBE and CCSD(T) on a cluster and ωB97M-V on a cluster": {"on_each_member's_sign": {"agree": 3, "disagree": 0}, "on_each_pair's_order": {"agree": 3, "disagree": 0}}, "all methods": {"on_each_member's_sign": {"agree": 2, "disagree": 1}, "on_each_pair's_order": {"agree": 3, "disagree": 0}}, "HSE06-D3(BJ) against r²SCAN+rVV10": {"on_each_member's_sign": {"agree": 3, "disagree": 0}, "on_each_pair's_order": {"agree": 3, "disagree": 0}, "mean_difference": 0.0333, "mean_absolute_difference_as_percent_of_the_mean_size": 6.0, "mean_absolute_difference_in_changes_between_members_as_percent_of_their_mean_size": 8.5}, "rev-vdW-DF2 against r²SCAN+rVV10": {"on_each_member's_sign": {"agree": 3, "disagree": 0}, "on_each_pair's_order": {"agree": 3, "disagree": 0}, "mean_difference": 0.05, "mean_absolute_difference_as_percent_of_the_mean_size": 7.5, "mean_absolute_difference_in_changes_between_members_as_percent_of_their_mean_size": 8.5}, "RPBE against r²SCAN+rVV10": {"on_each_member's_sign": {"agree": 2, "disagree": 1}, "on_each_pair's_order": {"agree": 3, "disagree": 0}, "mean_difference": 0.403, "mean_absolute_difference_as_percent_of_the_mean_size": 60.8, "mean_absolute_difference_in_changes_between_members_as_percent_of_their_mean_size": 45.7}}}, {"quantity": "the reaction energy, in eV", "methods_and_checks": [{"for": ["H₂", "H₂O₂"], "about": "Plane-wave PAW DFT on slabs in VASP 6.6.1, with no zero-point terms. A learned potential proposed the structures, r²SCAN+rVV10 converged them, and any other method is a single point on those. This sort of step missed our check against measurements. Against 4 measured apparent activation energies, of silanes with silica's OH and of water with Al–CH₃, with zero-point terms added, r²SCAN+rVV10 was off by 0.27 eV on average (31% of their mean size), and too low in 2. On the same structures the error was 0.26 eV (30%) in HSE06-D3(BJ), 0.28 eV (33%) in rev-vdW-DF2, 0.48 eV (56%) in RPBE. Of 5 differences over 0.3 eV between those cases, r²SCAN+rVV10 had the right sign in 3, and was off by 0.45 eV (55%) on average. One reference was measured in supercritical CO₂, and one is our slope through two measured rates. No barrier of a metal precursor, or on a nitride, was checked. As a rough test of energies, one molecule's ligand exchanges in r²SCAN+rVV10 released this share of a whole cycle's measured heat, which includes the film's condensation: 72% for Al₂O₃. These checks, and any counts of repeated searches, are from calculations in our DFT code, another code. On our DFT code's structures for 81 cases, VASP's barriers and energies differed from that code's by a mean 0.016 eV in r²SCAN+rVV10 (1.4% of their mean size), by 0.009 eV or less in HSE06-D3(BJ) and RPBE (under 1%), and by 0.031 eV in rev-vdW-DF2 (3%). In the 38 quickest of 64 cases that were repeated whole, r²SCAN+rVV10's values differed by a median 0.013 eV (1%). But three of those searches ended with another path or site, and had values up to fourfold, or 1.5 eV, apart. RPBE has no dispersion term, so can put a state that dispersion binds, as it does a large adsorbed molecule, far too high. The methods' agreement is therefore also counted without it."}, {"for": ["N₂H₄"], "about": "Plane-wave PAW DFT on slabs in VASP 6.6.1, with no zero-point terms. A learned potential proposed the structures, r²SCAN+rVV10 converged them, and any other method is a single point on those. This sort of step missed our check against measurements. Against 4 measured apparent activation energies, of silanes with silica's OH and of water with Al–CH₃, with zero-point terms added, r²SCAN+rVV10 was off by 0.27 eV on average (31% of their mean size), and too low in 2. On the same structures the error was 0.26 eV (30%) in HSE06-D3(BJ), 0.28 eV (33%) in rev-vdW-DF2, 0.48 eV (56%) in RPBE. Of 5 differences over 0.3 eV between those cases, r²SCAN+rVV10 had the right sign in 3, and was off by 0.45 eV (55%) on average. One reference was measured in supercritical CO₂, and one is our slope through two measured rates. No barrier of a metal precursor, or on a nitride, was checked. As a rough test of energies, one molecule's ligand exchanges in r²SCAN+rVV10 released this share of a whole cycle's measured heat, which includes the film's condensation: 72% for Al₂O₃. These checks, and any counts of repeated searches, are from calculations in our DFT code, another code. On our DFT code's structures for 81 cases, VASP's barriers and energies differed from that code's by a mean 0.016 eV in r²SCAN+rVV10 (1.4% of their mean size), by 0.009 eV or less in HSE06-D3(BJ) and RPBE (under 1%), and by 0.031 eV in rev-vdW-DF2 (3%). In the 38 quickest of 64 cases that were repeated whole, r²SCAN+rVV10's values differed by a median 0.013 eV (1%). But three of those searches ended with another path or site, and had values up to fourfold, or 1.5 eV, apart. RPBE has no dispersion term, so can put a state that dispersion binds, as it does a large adsorbed molecule, far too high. The methods' agreement is therefore also counted without it. A value “on a cluster” is a hybrid's on the slab, corrected to the named method on a cluster that is cut from it, and so isn't independent of that hybrid's."}], "members": [{"member": "H₂", "r²SCAN+rVV10": -0.17, "HSE06-D3(BJ)": -0.21, "rev-vdW-DF2": -0.17, "RPBE": -0.31}, {"member": "H₂O₂", "note": "Its own record lists a doubt.", "r²SCAN+rVV10": -1.7, "HSE06-D3(BJ)": -1.52, "rev-vdW-DF2": -1.6, "RPBE": -1.4}, {"member": "N₂H₄", "r²SCAN+rVV10": -1.2, "HSE06-D3(BJ)": -1.08, "rev-vdW-DF2": -1.12, "RPBE": -0.84}], "agreement": {"margin": 0.03, "all methods but RPBE": {"on_each_member's_sign": {"agree": 3, "disagree": 0}, "on_each_pair's_order": {"agree": 3, "disagree": 0}}, "all methods": {"on_each_member's_sign": {"agree": 3, "disagree": 0}, "on_each_pair's_order": {"agree": 3, "disagree": 0}}, "HSE06-D3(BJ) against r²SCAN+rVV10": {"on_each_member's_sign": {"agree": 3, "disagree": 0}, "on_each_pair's_order": {"agree": 3, "disagree": 0}, "mean_difference": 0.0867, "mean_absolute_difference_as_percent_of_the_mean_size": 11.1, "mean_absolute_difference_in_changes_between_members_as_percent_of_their_mean_size": 14.4}, "rev-vdW-DF2 against r²SCAN+rVV10": {"on_each_member's_sign": {"agree": 3, "disagree": 0}, "on_each_pair's_order": {"agree": 3, "disagree": 0}, "mean_difference": 0.06, "mean_absolute_difference_as_percent_of_the_mean_size": 5.9, "mean_absolute_difference_in_changes_between_members_as_percent_of_their_mean_size": 6.5}, "RPBE against r²SCAN+rVV10": {"on_each_member's_sign": {"agree": 3, "disagree": 0}, "on_each_pair's_order": {"agree": 3, "disagree": 0}, "mean_difference": 0.173, "mean_absolute_difference_as_percent_of_the_mean_size": 26.1, "mean_absolute_difference_in_changes_between_members_as_percent_of_their_mean_size": 32.7}}}]}